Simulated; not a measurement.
{"series": "Reduction of M(III) with 1 × nitrate, at a net charge of +2, to M(II), with no proton", "what_changes": "the element M", "about": "These values are gathered from the members' own records, and the series may have further members that aren't given here. A pair of members is compared in the methods that have both. The methods disagree on it if two put it in opposite orders, each by more than any stated margin, and it's otherwise too close to tell if one is within that margin. Signs are counted likewise. A percentage is null where the mean size is within the margin. Agreement between methods doesn't show that they're right.", "quantities": [{"quantity": "standard potential against the hydrogen electrode, in V, with 12 outer waters", "methods_and_checks": ["Single points in def2-TZVPD and SMD water, with any CCSD(T) in a local approximation (DLPNO) and near its basis limit, on B3LYP-D4's structures and vibrations of the lowest forms that a learned potential proposed, at 25 °C. Any CCSD(T) has ωB97M-V's outer waters. All methods share their arrangements, which scatter by about 6 kJ/mol a solute, so small differences between members may be chance. Against 76 potentials that were measured, or follow from measured constants, ωB97M-V's values with 12 outer waters were 0.20 V off on average (34% of their mean size), with a mean error of +0.12. The other methods' average misses were: PBE0-D3(BJ) 0.19, r²SCAN-D4 0.31, CCSD(T) 0.08 (on 12). Between like-charged cases that differ only in the ion or the ligand, the 104 changes were off by 35% of their measured mean size, and 96% of the 83 of 0.2 V or more had the right sign. Within one oxidation state, the 46 changes were off by 14% of their measured mean size, and 100% of the 35 of 0.2 V or more had the right sign. The check of ωB97M-V, whose marks were 0.3 V, 50% and 85%, was passed."], "members": [{"member": "Fe", "note": "[Fe(NO₃)(H₂O)₅]²⁺ + e⁻ ⇌ [Fe(NO₃)(H₂O)₅]⁺.", "ωB97M-V": 0.99, "PBE0-D3(BJ)": 0.9, "r²SCAN-D4": 0.24}, {"member": "Co", "note": "[Co(NO₃)(H₂O)₅]²⁺ + e⁻ ⇌ [Co(NO₃)(H₂O)₅]⁺.", "ωB97M-V": 1.82, "PBE0-D3(BJ)": 2.01, "r²SCAN-D4": 1.01}, {"member": "Ru", "note": "[Ru(NO₃)(H₂O)₅]²⁺ + e⁻ ⇌ [Ru(NO₃)(H₂O)₅]⁺.", "ωB97M-V": 0.4, "PBE0-D3(BJ)": 0.27, "r²SCAN-D4": -0.04}], "agreement": {"margin": 0.05, "all methods": {"on_each_member's_sign": {"agree": 2, "disagree": 0, "too_close_to_tell": 1}, "on_each_pair's_order": {"agree": 3, "disagree": 0}}, "PBE0-D3(BJ) against ωB97M-V": {"on_each_member's_sign": {"agree": 3, "disagree": 0}, "on_each_pair's_order": {"agree": 3, "disagree": 0}, "mean_difference": -0.01, "mean_absolute_difference_as_percent_of_the_mean_size": 12.8, "mean_absolute_difference_in_changes_between_members_as_percent_of_their_mean_size": 22.5}, "r²SCAN-D4 against ωB97M-V": {"on_each_member's_sign": {"agree": 2, "disagree": 0, "too_close_to_tell": 1}, "on_each_pair's_order": {"agree": 3, "disagree": 0}, "mean_difference": -0.667, "mean_absolute_difference_as_percent_of_the_mean_size": 62.3, "mean_absolute_difference_in_changes_between_members_as_percent_of_their_mean_size": 26.1}}}, {"quantity": "standard potential against the hydrogen electrode, in V, with no outer waters", "methods_and_checks": ["Single points in def2-TZVPD and SMD water, with any CCSD(T) in a local approximation (DLPNO) and near its basis limit, on B3LYP-D4's structures and vibrations of the lowest forms that a learned potential proposed, at 25 °C. Each species' form was chosen by ωB97M-V, allowing for outer waters, and so needn't be its lowest without them, or in another method. Against 76 potentials that were measured, or follow from measured constants, ωB97M-V's values with no outer waters were 0.47 V off on average (83% of their mean size), with a mean error of +0.43. The other methods' average misses were: PBE0-D3(BJ) 0.36, r²SCAN-D4 0.27, LC-ωPBE-D3(BJ) 0.44, CCSD(T) 0.29 (on 12). Between like-charged cases that differ only in the ion or the ligand, the 104 changes were off by 29% of their measured mean size, and 99% of the 83 of 0.2 V or more had the right sign. Within one oxidation state, the 46 changes were off by 18% of their measured mean size, and 100% of the 35 of 0.2 V or more had the right sign. The check of ωB97M-V, whose marks were 0.3 V, 50% and 85%, was missed."], "members": [{"member": "Fe", "note": "[Fe(NO₃)(H₂O)₅]²⁺ + e⁻ ⇌ [Fe(NO₃)(H₂O)₅]⁺.", "ωB97M-V": 1.79, "PBE0-D3(BJ)": 1.51, "r²SCAN-D4": 0.9, "LC-ωPBE-D3(BJ)": 1.8}, {"member": "Co", "note": "[Co(NO₃)(H₂O)₅]²⁺ + e⁻ ⇌ [Co(NO₃)(H₂O)₅]⁺.", "ωB97M-V": 2.69, "PBE0-D3(BJ)": 2.68, "r²SCAN-D4": 1.75, "LC-ωPBE-D3(BJ)": 2.54}, {"member": "Ru", "note": "[Ru(NO₃)(H₂O)₅]²⁺ + e⁻ ⇌ [Ru(NO₃)(H₂O)₅]⁺.", "ωB97M-V": 1.01, "PBE0-D3(BJ)": 0.67, "r²SCAN-D4": 0.4, "LC-ωPBE-D3(BJ)": 0.7}], "agreement": {"margin": 0.05, "all methods": {"on_each_member's_sign": {"agree": 3, "disagree": 0}, "on_each_pair's_order": {"agree": 3, "disagree": 0}}, "PBE0-D3(BJ) against ωB97M-V": {"on_each_member's_sign": {"agree": 3, "disagree": 0}, "on_each_pair's_order": {"agree": 3, "disagree": 0}, "mean_difference": -0.21, "mean_absolute_difference_as_percent_of_the_mean_size": 11.5, "mean_absolute_difference_in_changes_between_members_as_percent_of_their_mean_size": 19.6}, "r²SCAN-D4 against ωB97M-V": {"on_each_member's_sign": {"agree": 3, "disagree": 0}, "on_each_pair's_order": {"agree": 3, "disagree": 0}, "mean_difference": -0.813, "mean_absolute_difference_as_percent_of_the_mean_size": 44.4, "mean_absolute_difference_in_changes_between_members_as_percent_of_their_mean_size": 19.6}, "LC-ωPBE-D3(BJ) against ωB97M-V": {"on_each_member's_sign": {"agree": 3, "disagree": 0}, "on_each_pair's_order": {"agree": 3, "disagree": 0}, "mean_difference": -0.15, "mean_absolute_difference_as_percent_of_the_mean_size": 8.6, "mean_absolute_difference_in_changes_between_members_as_percent_of_their_mean_size": 19.0}}}]}